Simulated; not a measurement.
{"formula": "Na3SbS4", "space_group": "P-42_1c", "property": "relaxed structure and ground state", "method": {"name": "LDA", "program": "dft", "in_general": "The crystal is relaxed with density functional theory in a plane-wave PAW code, using LDA, the local density approximation, with spin. DFT starts from a learned potential's guess (PET-MAD or PET-OMat) where that lies near the starting structure, and from the starting structure too where the guess goes far. A few collinear magnetic orders are tried wherever a moment survives, and the relaxation keeps the starting symmetry unless such an order lowers it. All this is at 0 K, for perfectly ordered crystals, without zero-point energy, spin–orbit coupling, a Hubbard U or long-range dispersion forces.", "caveats": ["Its PAW files were made for PBE, and in tests two programs' LDA formation energies typically differed by 0.01 eV per atom, and by 0.02 in oxides."]}, "structure": {"cell": {"a": 6.95, "c": 7.073}, "sites": [["Na", "2a", 0, 0, 0], ["Na", "4d", 0, 0.5, 0.0578], ["Sb", "2b", 0, 0, 0.5], ["S", "8e", 0.1785, 0.2113, 0.3112]], "relaxed_in": "LDA", "starting_structure": "a measured one from the Crystallography Open Database", "before_relaxation": {"space_group": "P-42_1c", "cell": {"a": 7.165, "c": 7.29}, "sites": [["Na", "2a", 0, 0, 0], ["Na", "4d", 0, 0.5, 0.0601], ["Sb", "2b", 0, 0, 0.5], ["S", "8e", 0.1724, 0.2056, 0.3171]]}}, "values": {"volume_Å3_per_atom": 21.35, "density_g_per_cm3": 3.1, "formation_energy_eV_per_atom": -0.793, "band_gap_eV": 1.73, "least_direct_gap_eV": 1.73, "magnetic_order": "none"}, "measured": ["Measured at an unlisted temperature: a = 7.165 Å and c = 7.290 Å (Gamo et al., ACS Applied Energy Materials, 2021; COD 4518779). The relaxed volume is 8.7% smaller. In the measured cell, the relaxed fractional coordinates put every atom within 0.08 Å of its measured place."], "notes_on_the_results": {"notes": ["Relaxed Na₃SbS₄: space group P-42_1c, 16 atoms in the primitive cell, 21.35 Å³ per atom, 3.10 g/cm³", "Neighbours: Na1 has 8 S (4 at 2.92 and 4 at 3.29 Å) [NaS₈ triangular dodecahedron]. Na2 has 6 S (2 at 2.83, 2 at 2.93 and 2 at 2.96 Å). Sb has 4 S at 2.34 Å [SbS₄ tetrahedron]. S has 1 Sb at 2.34 Å and 5 Na at 2.83 to 3.29 Å. The shortest Na–Na distance is 3.50 Å and Na–Sb 3.50 Å.", "Formation energy: −0.793 eV per atom, from bcc Na (space group Im-3m), rhombohedral Sb (space group R-3m) and orthorhombic S₈ (space group Fddd).", "Magnetism: no moments survive from a start with parallel spins.", "Band gap (LDA): 1.73 eV, direct, at Γ."]}, "run_times": {"this_calculation": ["LDA single point, 2 runs (16 atoms): 11 s (36 k-points, spin-polarised) and 12 s (108 k-points) on 4 vCPUs (AMD EPYC).", "LDA relaxation (16 atoms, 36 k-points, 7 steps): 13 s on 4 vCPUs (AMD EPYC).", "LDA single point with band energies, 2 runs (16 atoms, 36 k-points): 6 s (bands at 3 k-points) and 20 s (bands at 42 k-points) on 4 vCPUs (AMD EPYC).", "Together these used 4.1 vCPU-minutes."]}}